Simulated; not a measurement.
{"formula": "K2GaNp3O12", "space_group": "P-1", "property": "relaxed structure and formation energy", "method": {"name": "r²SCAN+U (U = 1 eV on Np)", "program": "dft", "known_error": "On 18 oxides and halides of Np and Pu in our tests, each left out of the fit of its elements' energies, it missed measured formation enthalpies by 0.04 eV per atom on average, but, partly against estimated enthalpies, it put some halides 0.05 to 0.27 too low."}, "notes": ["DFT took every step of the relaxation. No distortion of lower symmetry was looked for, except any that an order of spins or orbitals brings, so the crystal may be unstable against one.", "The values with spin–orbit coupling rest on a further run, with no atom moved and the spins started along c. All the others leave it out.", "The hull is built from a list of measured and predicted phases of these elements, in the same method. Most of those were relaxed by a learned potential and then loosely by DFT, which in a few left the potential's cell as it was.", "The energies of the metals with a U, and of O₂, F₂ and Cl₂, each have a shift that is fitted to measured formation enthalpies.", "A label such as Np1 counts that element's sites, in the structure's order.", "The formation energy is relative to bcc K, α-Ga, Np's fitted energy and O₂'s fitted energy.", "Our list of phases has no other structure of this formula, so none was compared.", "The moments on neptunium are the spins alone, without the orbital moment, which opposes the spin and is usually as large or larger. The real moments on neptunium, and their order, may be quite different, or they may vanish.", "Neptunium has no stable isotope, so this crystal is radioactive.", "The formation energy isn't corrected for spin–orbit coupling.", "In our tests on NpO₂ and PuO₂, the gap in r²SCAN+U was 0.9 to 1.4 eV too narrow (against the measured gaps in McCleskey et al., J. Appl. Phys. 113, 013515, 2013).", "With spin–orbit coupling a gap in r²SCAN+U is usually too narrow, so it needn't be nearer the real one than the gap without.", "r²SCAN+U can choose the wrong magnetic order, or give one to a crystal that really has none.", "With a U, an order of the f orbitals can distort a crystal far more than it really does."], "caution": "Some of these results are doubtful; see the notes after them.", "values": {"formation_energy_eV_per_atom": -2.565, "energy_above_hull_meV_per_atom": 91, "band_gap_eV": 1.51, "gap_is_direct": true, "least_direct_gap_eV": 1.51, "density_g_per_cm3": 5.6, "volume_Å3_per_atom": 17.32, "magnetic_order": "ferrimagnetic", "kind_of_order_is_decided_in_this_method": true, "net_moment_μB_per_formula_unit": 0.0, "band_gap_with_spin_orbit_eV": 1.1, "dimensions_of_bonding": 3, "is_polar": false, "nearest_neighbours_Å": {"Np–O": 1.91, "Ga–O": 1.94, "K–O": 2.78}, "neighbours": {"K": "8 O at 2.78 to 3.57 Å [3 more O at 3.90 to 4.01 Å]", "Ga": "6 O (2 at 1.94, 2 at 1.96 and 2 at 2.00 Å) [GaO₆ octahedron]", "Np1": "6 O (2 at 1.91, 2 at 1.95 and 2 at 2.19 Å) [NpO₆ octahedron, uneven bonds]", "Np2": "6 O (2 at 1.92, 2 at 2.02 and 2 at 2.29 Å) [NpO₆ octahedron, uneven bonds, angles 86 to 94°]", "Np3": "6 O (2 at 1.94, 2 at 2.05 and 2 at 2.22 Å) [NpO₆ octahedron, uneven bonds]", "O1 and O2": "1 Np at 1.91 to 1.92 Å, 1 Ga at 1.96 to 2.00 Å and 1 K at 3.14 to 3.18 Å", "O3": "2 Np at 1.95 and 2.29 Å (137° apart) and 1 K at 3.11 Å", "O4": "1 Np at 1.94 Å, 1 Ga at 1.94 Å and 1 K at 2.78 Å", "O5 and O6": "2 Np at 2.02 to 2.22 Å (135 to 137° apart) and 2 K (1 at 2.92 to 2.99 and 1 at 3.47 to 3.57 Å)"}, "shortest_distances_of_other_pairs_Å": {"Ga–Np": 3.67, "K–Ga": 3.76, "K–Np": 3.82, "Np–Np": 3.92}, "lowest_mixture_of_other_formulas": [{"formula": "K2Np2O7", "space_group": "Imma", "share_of_atoms": 0.611, "formation_energy_eV_per_atom": -2.816, "structure_is_from": "Alexandria"}, {"formula": "NpO3", "space_group": "I4/mcm", "share_of_atoms": 0.222, "formation_energy_eV_per_atom": -2.846, "structure_is_by_analogy": true}, {"formula": "Ga2O3", "space_group": "C2/m", "share_of_atoms": 0.139, "formation_energy_eV_per_atom": -2.176, "structure_is_from": "the Materials Project"}, {"formula": "O2", "share_of_atoms": 0.028}], "energy_above_that_mixture_meV_per_atom": 91}, "structure": {"cell": {"a": 7.346, "b": 7.385, "c": 7.402, "alpha": 64.5, "beta": 64.62, "gamma": 64.28}, "sites": [["K", "2i", 0.4932, 0.6848, 0.6846], ["Ga", "1a", 0, 0, 0], ["Np", "1b", 0, 0, 0.5], ["Np", "1c", 0, 0.5, 0], ["Np", "1d", 0.5, 0, 0], ["O", "2i", 0.0582, 0.6992, 0.0529], ["O", "2i", 0.0641, 0.0523, 0.6937], ["O", "2i", 0.075, 0.7021, 0.6565], ["O", "2i", 0.3001, 0.9376, 0.9474], ["O", "2i", 0.3116, 0.3382, 0.9374], ["O", "2i", 0.3332, 0.9482, 0.3119]], "relaxed_in": "r²SCAN+U (U = 1 eV on Np)", "before_relaxation": {"source": "a calculated one from the Alexandria database", "space_group": "R-3m", "cell": {"a": 7.849, "c": 17.652}, "sites": [["K", "6c", 0, 0, 0.373], ["Ga", "3a", 0, 0, 0], ["Np", "9d", 0.5, 0, 0.5], ["O", "18h", 0.122, 0.878, 0.9376], ["O", "18h", 0.1294, 0.8706, 0.1937]]}}, "notes_on_the_results": {"notes": ["The crystal's relaxation began in space group R-3m with 18 atoms in the primitive cell, and didn't keep that symmetry.", "Through its 6 O, Ga shares corners with 6 Np. Through its 6 O, each Np shares corners with 2 Ga and 4 Np (Np–O–Np 135 to 137°). That count leaves out K.", "Its opposed Np moments are equal, as in an antiferromagnet, and it counts as ferrimagnetic only because no symmetry relates their sites.", "Occupations of the f shells' natural orbitals, out of 1 for each spin, with U = 1 eV on Np: Np1, 0.48, 0.44, 0.25, 0.23, 0.22, 0.19, 0.00 in both spins; Np3, majority 1.00, 0.46, 0.36, 0.24, 0.17, 0.14, 0.11 and minority 0.36, 0.26, 0.18, 0.15, 0.13, 0.10, 0.00; Np2, majority 1.00, 0.47, 0.39, 0.21, 0.17, 0.14, 0.11 and minority 0.38, 0.28, 0.18, 0.14, 0.13, 0.10, 0.00. These 5f orbitals are found without spin–orbit coupling, which would mix them, so the real states are combinations of them.", "The electrons with a U may settle in several states, and this is the lowest that a search found in this cell. The orbitals with a U have less symmetry than the starting structure, and the atoms were free to follow.", "The band gap is direct, at Γ. Both edges of the gap belong to the spin of the negative moments."]}, "run_times": {"relaxation_and_ground_state": ["The learned potential PET-OMat, first guess at the structure, which DFT may not use (18 atoms): 8 s on 4 vCPUs (AMD EPYC).", "r²SCAN+U single point, 16 runs (18 atoms): from 46 s (3×3×3 k-mesh, spin-polarised) to 2.6 min (36 k-points, spin-polarised) on 4 vCPUs (Intel Xeon), summing to 29 min.", "r²SCAN+U single point, 52 runs: from 15 s (18 atoms, 3×3×3 k-mesh, spin-polarised, light settings) to 13 min (36 atoms, 72 k-points, spin-polarised) on 16 vCPUs (Intel Xeon), summing to 64 min.", "r²SCAN+U search for the lowest filling of the orbitals, 6 runs (18 atoms, spin-polarised, light settings): from 35 s (12 k-points) to 10 min (2×2×2 k-mesh) on 4 vCPUs (Intel Xeon), summing to 29 min.", "r²SCAN+U relaxation, 5 runs (18 atoms, spin-polarised): from 62 s (3×3×3 k-mesh, 7 steps) to 5.0 min (36 k-points, 18 steps) on 16 vCPUs, summing to 13 min.", "r²SCAN+U single point with band energies, 3 runs (18 atoms, spin-polarised): from 45 s (3×3×3 k-mesh, bands at 15 k-points) to 2.2 min (144 k-points, bands at 155 k-points) on 16 vCPUs (Intel Xeon), summing to 4.9 min.", "r²SCAN+U+SOC single point with band energies, 2 runs (18 atoms, 3×3×3 k-mesh): 2.0 min (bands at 15 k-points) and 15 min (with a search for the band edges over many further k-points) on 16 vCPUs (Intel Xeon).", "Together these used 31 vCPU-hours."]}}